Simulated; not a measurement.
{"formula": "CsGdZnS3", "space_group": "Cmcm", "property": "relaxed structure and formation energy", "method": {"name": "r²SCAN+rVV10", "program": "dft"}, "notes": ["A learned potential took the relaxation's first steps, and DFT finished it. No distortion of lower symmetry was looked for, except any that an order of spins or orbitals brings, so the crystal may be unstable against one.", "The hull is built from a list of measured and predicted phases of these elements, in the same method. Most of those were relaxed by a learned potential and then loosely by DFT, which in a few left the potential's cell as it was.", "A label such as S1 counts that element's sites, in the structure's order.", "Our list of phases has no other structure of this formula, so none was compared.", "Its gap is called direct or indirect in the zone of the magnetic cell, which is twice as large as the crystal's primitive cell and folds its bands.", "The gap in r²SCAN+rVV10 is typically 20 to 30% too narrow, by our tests.", "r²SCAN+rVV10 can choose the wrong magnetic order, or give one to a crystal that really has none."], "values": {"formation_energy_eV_per_atom": -1.764, "energy_above_hull_meV_per_atom": 0, "cohesive_energy_eV_per_atom": 4.43, "band_gap_eV": 3.01, "gap_is_direct": false, "least_direct_gap_eV": 3.09, "density_g_per_cm3": 4.61, "volume_Å3_per_atom": 27.13, "magnetic_order": "antiferromagnetic", "kind_of_order_is_decided_in_this_method": true, "net_moment_μB_per_formula_unit": 0.0, "dimensions_of_bonding": 3, "is_polar": false, "nearest_neighbours_Å": {"Zn–S": 2.3, "Gd–S": 2.76, "Cs–S": 3.51}, "neighbours": {"Cs": "8 S (2 at 3.51, 4 at 3.59 and 2 at 3.81 Å)", "Gd": "6 S (2 at 2.76 and 4 at 2.77 Å) [GdS₆ octahedron, angles 87 to 93°]", "Zn": "4 S (2 at 2.30 and 2 at 2.45 Å) [ZnS₄ tetrahedron, angles 107 to 120°]", "S1": "2 Zn at 2.45 Å (111° apart), 2 Gd at 2.76 Å and 2 Cs at 3.51 Å", "S2": "1 Zn at 2.30 Å, 2 Gd at 2.77 Å and 3 Cs (2 at 3.59 and 1 at 3.81 Å)"}, "shortest_distances_of_other_pairs_Å": {"Gd–Zn": 3.39, "Cs–Zn": 3.91}, "lowest_mixture_of_other_formulas": [{"formula": "CsGdS2", "space_group": "P6_3/mmc", "share_of_atoms": 0.667, "formation_energy_eV_per_atom": -2.139}, {"formula": "ZnS", "space_group": "F-43m", "share_of_atoms": 0.333, "formation_energy_eV_per_atom": -0.973, "structure_is_from": "the Materials Project"}], "energy_above_that_mixture_meV_per_atom": -14}, "measured": ["Measured: band gap 3.7 eV."], "structure": {"cell": {"a": 4.021, "b": 15.247, "c": 10.623}, "sites": [["Cs", "4c", 0, 0.2613, 0.25], ["Gd", "4a", 0, 0, 0], ["Zn", "4c", 0, 0.5412, 0.25], ["S", "4c", 0, 0.9499, 0.25], ["S", "8f", 0, 0.3832, 0.5626]], "relaxed_in": "r²SCAN+rVV10", "before_relaxation": {"source": "a calculated one, made by putting other elements into a structure from the Materials Project or the Crystallography Open Database and relaxing it with the learned potential PET-OMat", "space_group": "Cmcm", "cell": {"a": 4.08, "b": 15.647, "c": 10.721}, "sites": [["Cs", "4c", 0, 0.2596, 0.25], ["Gd", "4a", 0, 0, 0], ["Zn", "4c", 0, 0.5378, 0.25], ["S", "4c", 0, 0.9486, 0.25], ["S", "8f", 0, 0.3872, 0.5635]]}}, "notes_on_the_results": {"notes": ["Through its 6 S, Gd shares edges with 2 Gd and 4 Zn, and corners with 2 Gd (Gd–S–Gd 148°). Through its 4 S, Zn shares edges with 4 Gd, and corners with 2 Zn (Zn–S–Zn 111°). That count leaves out Cs.", "The formation energy is relative to bcc Cs, ferromagnetic hcp Gd, hcp Zn and orthorhombic S₈.", "The relaxed crystal is itself among the listed phases, one from Alexandria."], "on_the_method": {"known_error": "On compounds with a large volume per atom in our tests, it missed measured formation enthalpies by 0.06 eV per atom and volumes by 1.7% on average. Its competing phases and elements may have used any of our builds. Put on one zero, their energies agreed within 0.13 meV per atom in nine of ten, but about one magnetic run in fifty ended in another state."}}, "run_times": {"relaxation_and_ground_state": ["r²SCAN+rVV10 single point, 3 runs (12 atoms, 48 k-points, spin-polarised): from 15 s (light settings) to 35 s on 4 vCPUs (Intel Xeon), summing to 66 s.", "r²SCAN+rVV10 single point, 11 runs (spin-polarised): from 8 s (12 atoms, 48 k-points, light settings) to 24 s (24 atoms, 72 k-points) on 16 vCPUs, summing to 2.3 min.", "r²SCAN+rVV10 relaxation (12 atoms, 48 k-points, spin-polarised, 5 steps): 12 s on 16 vCPUs (Intel Xeon).", "r²SCAN+rVV10 single point with band energies, 2 runs (24 atoms, 72 k-points, spin-polarised): 42 s (bands at 22 k-points) and 78 s (bands at 68 k-points) on 16 vCPUs (Intel Xeon).", "Together these used 77 vCPU-minutes."]}}